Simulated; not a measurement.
{"formula": "BaIrF6", "space_group": "R-3", "property": "relaxed structure and formation energy", "method": {"name": "r²SCAN", "program": "Our DFT code, and our DFT code for spin–orbit coupling, in r²SCAN's locally collinear form", "known_error": "On oxides and halides in our tests, it missed measured formation enthalpies by 0.07 eV per atom and volumes by 1% on average. Its competing phases and elements may have used any of our builds. Put on one zero, their energies agreed within 0.13 meV per atom in nine of ten, but about one magnetic run in fifty ended in another state."}, "notes": ["The values with spin–orbit coupling rest on a further run, with no atom moved and the spins started along c. All the others leave it out. In our tests on six compounds, our DFT code and VASP differed by 0.01 eV per atom on average in the coupling's effect on the formation energy.", "The hull is built from a list of measured and predicted phases of these elements, in the same method. Most of those were relaxed by a learned potential and then loosely by DFT, which in a few left the potential's cell as it was.", "In our tests the cohesive energies of 22 transition metals missed by 0.4 eV per atom on average, and a compound carries its elements' errors in proportion.", "A crystal with this formula and space group has been made, but this one began from another, predicted structure, and needn't have the same arrangement of atoms.", "The formation energy is relative to bcc Ba, fcc Ir and F₂ molecules.", "The magnetic orders were compared without spin–orbit coupling, which is strong on Ir, and can change which is lowest.", "r²SCAN can choose the wrong magnetic order, or give one to a crystal that really has none."], "caution": "Some of these results are doubtful; see the notes after them.", "structure": {"cell": {"a": 5.422, "c": 15.48}, "sites": [["Ba", "3a", 0, 0, 0], ["Ir", "3b", 0, 0, 0.5], ["F", "18f", 0.0168, 0.4225, 0.0917]], "relaxed_in": "r²SCAN", "before_relaxation": {"source": "a calculated one from the Alexandria database", "space_group": "R-3", "cell": {"a": 5.607, "c": 15.837}, "sites": [["Ba", "3a", 0, 0, 0], ["Ir", "3b", 0, 0, 0.5], ["F", "18f", 0.0303, 0.4089, 0.0932]]}}, "values": {"formation_energy_eV_per_atom": -2.657, "energy_above_hull_meV_per_atom": 68, "cohesive_energy_eV_per_atom": 4.46, "band_gap_eV": 0.45, "gap_is_direct": false, "least_direct_gap_eV": 0.6, "density_g_per_cm3": 5.61, "volume_Å3_per_atom": 16.42, "magnetic_order": "ferromagnetic", "kind_of_order_is_decided_in_this_method": false, "net_moment_μB_per_formula_unit": 1.0, "formation_energy_with_spin_orbit_eV_per_atom": -2.7, "band_gap_with_spin_orbit_eV": 0.7, "dimensions_of_bonding": 3, "is_polar": false, "nearest_neighbours_Å": {"Ir–F": 1.94, "Ba–F": 2.66}, "neighbours": {"Ba": "6 F at 2.66 Å [BaF₆ octahedron, angles 86 to 94°; 6 more F at 3.48 Å]", "Ir": "6 F at 1.94 Å [IrF₆ octahedron]", "F": "1 Ir at 1.94 Å and 1 Ba at 2.66 Å"}, "lowest_mixture_of_other_formulas": [{"formula": "Ba2IrF8", "space_group": "C2/m", "share_of_atoms": 0.688, "formation_energy_eV_per_atom": -3.074, "structure_is_from": "Alexandria"}, {"formula": "IrF3", "space_group": "R-3c", "share_of_atoms": 0.167, "formation_energy_eV_per_atom": -1.534, "structure_is_from": "the Materials Project"}, {"formula": "IrF6", "space_group": "Pnma", "share_of_atoms": 0.146, "formation_energy_eV_per_atom": -1.634, "structure_is_from": "the Materials Project"}], "energy_above_that_mixture_meV_per_atom": -50}, "measured": ["Measured: volume 14.38 Å³/atom (293 K, diffraction)."], "notes_on_the_results": {"notes": ["DFT reaches this structure both by itself and after a learned potential has taken the relaxation's first steps. No distortion of lower symmetry was looked for, except any that an order of spins or orbitals brings, so the crystal may be unstable against one.", "The lowest orders that were compared lie within 1 meV per magnetic atom of each other, so in this method the crystal would order only below about 10 K, if at all, unless other pairs of spins couple more strongly.", "Through its 6 F, Ba shares corners with 6 Ir. Through its 6 F, Ir shares corners with 6 Ba.", "The crystal lies 68 meV per atom above another structure of this formula, a measured one (COD 2016268) in space group R-3 too but with its atoms arranged differently. That structure has a formation energy of −2.726 eV per atom and 14.3 Å³ per atom, and is listed with 8 atoms in its primitive cell. On its own mesh of k-points, that structure's gap is 0.6 eV in r²SCAN (a full calculation may find another magnetic order, and a gap that differs by about 1 eV).", "The magnetic order is undecided, since the lowest states are too close to rank with confidence.", "The gap depends on the order: in r²SCAN and on the same k-points, another state, with opposed spins and no net moment, has a gap that is 0.12 eV wider.", "The band gap is indirect, from the zone-boundary point k = (0.5, 0, 0.5) to Γ. Both edges of the gap belong to the minority spin. The least direct gap within one spin lies at the zone-boundary point k = (0.5, 0, 0.5). Here k is in the reciprocal axes of the conventional cell.", "Without a U, the gap in r²SCAN of a compound with moments on an open d shell can be several times too narrow.", "Spin–orbit coupling takes its largest spin moment from 0.52 to 0.07 μB.", "The two runs' gaps are 0.73 eV with the coupling and 0.47 eV without it, and the gap that is given adds that change to the ground state's own.", "With spin–orbit coupling, Ir's spin density can point many ways within each atom, and r²SCAN has no unique form for that. The run with it takes the locally collinear form, which follows the spin's direction at each point. The gap and Ir's spin can depend strongly on that choice, and on the code. The projected form, which is our DFT code's default and takes only the spin along one axis, tends to give narrower gaps, and the multicollinear form wider ones. None is known to be the most accurate. We haven't tested this form's energies or densities of states against another code."]}, "run_times": {"relaxation_and_ground_state": ["The learned potential PET-MAD, first guess at the structure, which DFT may not use (8 atoms): 14 s on 4 vCPUs (AMD EPYC).", "Our DFT code, r²SCAN single point, 8 runs: from 7 s (8 atoms, 81 k-points, spin-polarised) to 16 s (8 atoms, 400 k-points, spin-polarised) on 4 vCPUs (AMD EPYC), summing to 83 s.", "Our DFT code, r²SCAN single point, 4 runs (spin-polarised): from 7 s (8 atoms, 400 k-points) to 28 s (16 atoms, 200 k-points) on 16 vCPUs (AMD EPYC), summing to 60 s.", "Our DFT code, r²SCAN relaxation (8 atoms, 162 k-points, spin-polarised, 7 steps): 11 s on 16 vCPUs (AMD EPYC).", "Our DFT code, r²SCAN relaxation (8 atoms, 4×4×4 k-mesh, spin-polarised, 6 steps): 15 s on 4 vCPUs (AMD EPYC).", "Our DFT code, r²SCAN single point with band energies, 2 runs (8 atoms, 400 k-points, spin-polarised): 9 s (bands at 11 k-points) and 15 s (bands at 172 k-points) on 16 vCPUs (AMD EPYC).", "Our DFT code, r²SCAN single point with band energies (8 atoms, 98 k-points, bands at 15 k-points, spin-polarised): 12 s on 4 vCPUs (Intel Xeon).", "Our DFT code, r²SCAN+SOC single point with band energies (8 atoms, 98 k-points, bands at 15 k-points, with a search for the band edges over many further k-points): 58 s on 4 vCPUs (Intel Xeon).", "Together these used 37 vCPU-minutes."]}}